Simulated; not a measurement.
{"formula": "Sn2SiS4", "space_group": "Cm", "property": "effective masses", "method": {"name": "r²SCAN+rVV10 without spin–orbit coupling or phonons, as the bare bands' conductivity masses, averaged over each edge's carriers at 300 K", "program": "The DFT code and BoltzTraP2 26.3.1", "known_error": "In our tests against HSE06 with spin–orbit coupling, r²SCAN's mean masses were 8% off for the electrons of 12 semiconductors and 13% off for the holes of nine, which were mostly too light."}, "notes": ["A carrier's mass is the harmonic mean over directions.", "The distance to the next band is the least at one k-point, among the states within 0.1 eV of the edge.", "Spin–orbit coupling on its heavy atoms can change the masses markedly.", "Coordinates of k are in the reciprocal axes of the conventional cell."], "caution": "The crystal's structure or ground state is in some doubt; see the notes after the results.", "values": {"electron_mass_mₑ": 0.49, "electron_masses_by_direction_mₑ": {"along b": 0.32, "at 19° from a": 0.55, "at 19° from the normal to the ab plane": 0.81}, "electron_density_of_states_mass_mₑ": 0.8, "effective_density_of_conduction_states_at_300_K_per_cm3": 1.8e+19, "conduction_bottom_at": "near k = (0.16, 0, 0.27)", "distance_to_the_next_conduction_band_eV": 0.85, "hole_mass_mₑ": 0.57, "hole_masses_by_direction_mₑ": {"along b": 0.37, "at 8° from a": 0.51, "at 8° from the normal to the ab plane": 1.6}, "hole_density_of_states_mass_mₑ": 0.64, "effective_density_of_valence_states_at_300_K_per_cm3": 1.3e+19, "valence_top_at": "zone-boundary point k = (1, 0, 0)", "distance_to_the_next_valence_band_eV": 1.02}, "structure": {"cell": {"a": 8.311, "b": 7.556, "c": 5.852, "beta": 111.64}, "sites": [["Sn", "4b", 0, 0.2307, 0], ["Si", "2a", 0.4016, 0, 0.5425], ["S", "2a", 0.2609, 0, 0.7834], ["S", "2a", 0.6582, 0, 0.8257], ["S", "4b", 0.3585, 0.2442, 0.3571]], "relaxed_in": "r²SCAN+rVV10", "starting_structure": "a calculated one from the Alexandria database"}, "ground_state": {"method": "r²SCAN+rVV10", "program": "dft", "energy_above_hull_meV_per_atom": 106, "magnetic_order": "none"}, "notes_on_the_results": {"notes": ["The remaining notes are on the crystal's structure and ground state.", "Another structure of this formula, one built by analogy with a form of Pb₂SiSe₄, in space group P2_1/c, lies 102 meV per atom below the crystal.", "At its size, the gap in r²SCAN+rVV10 is typically 20 to 40% too narrow, by our tests, and can be under half the real one."]}, "run_times": {"this_property": ["r²SCAN+rVV10 single point with band energies, 2 runs (7 atoms, 48 k-points): 8 s (bands at 1 k-point) and 19 s (bands at 93 k-points) on 4 vCPUs (Intel Xeon).", "r²SCAN+rVV10 single point with band energies, 4 runs (7 atoms, 48 k-points): from 5 s to 10 s (both of those: bands at 320 k-points) on 16 vCPUs, summing to 30 s.", "BoltzTraP2, band interpolation and Boltzmann transport (7 atoms, 2 bands, 606 irreducible k-points): 8 s on 4 vCPUs (AMD EPYC).", "Together these used 10 vCPU-minutes."]}}